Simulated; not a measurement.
{"formula": "CaSn5", "space_group": "P6/mmm", "property": "electric field gradients and quadrupole couplings", "method": {"name": "r²SCAN", "program": "dft", "known_error": "In our tests on 74 crystals, 83 quadrupole couplings of various elements lay typically 10% from the measured ones, and within 25% four times in five, though small ones can be far off."}, "notes": ["The gradients are for atoms at rest. Vzz is the tensor's principal value of largest size. A coupling is the size of eQVzz/h, for the isotope's tabulated quadrupole moment Q (Stone, IAEA, INDC(NDS)-0833, 2021). A site's number counts its element's sites in the structure's order.", "Spin–orbit coupling is left out, which can move the gradients at and beside Sn. In our tests it moved some heavy elements' by next to nothing, and Bi's in Bi₂Se₃ by over half.", "The remaining notes are on the crystal's structure and ground state.", "r²SCAN puts grey tin, the reference for Sn, about 0.1 eV per atom too far below white tin, the metal (against the real difference in Mehl et al., arXiv:2010.07168). So a metal's formation energy can be about 0.1 eV too high for each Sn atom, as our fit to measured intermetallics also finds, with a wide scatter. That changes its energy above the hull only where elemental Sn is a competing phase."], "caution": "Some of these results are doubtful; see the notes after them.", "structure": {"cell": {"a": 5.406, "c": 6.462}, "sites": [["Ca", "1a", 0, 0, 0], ["Sn", "1b", 0, 0, 0.5], ["Sn", "4h", "1/3", "2/3", 0.2655]], "relaxed_in": "r²SCAN", "starting_structure": "a calculated one from the Alexandria database"}, "values": {"sites": {"Ca": {"Vzz_1e21_V_per_m2": -2.06, "asymmetry": 0.0, "Vzz_axis": "along c (towards a neighbouring Sn)", "isotope": "43Ca", "quadrupole_coupling_size_MHz": 2.03, "highest_NQR_line_MHz": 0.436}, "Sn1": {"Vzz_1e21_V_per_m2": -21.0, "asymmetry": 0.0}, "Sn2": {"Vzz_1e21_V_per_m2": -3.32, "asymmetry": 0.0}}}, "ground_state": {"method": "r²SCAN", "program": "dft", "energy_above_hull_meV_per_atom": 123, "magnetic_order": "none"}, "notes_on_the_results": {"notes": ["At Sn1 and Sn2, a coarser mesh of k-points may change the gradient by up to a quarter, or by 0.04 × 10²¹ V/m² where it is small."]}, "run_times": {"this_property": ["r²SCAN single point with electric field gradients (6 atoms, 2,925 k-points): 8 s on 16 vCPUs (AMD EPYC).", "r²SCAN single point with electric field gradients (6 atoms, 1,440 k-points): 13 s on 4 vCPUs (AMD EPYC).", "Together these used 3.0 vCPU-minutes."]}}